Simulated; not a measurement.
{"formula": "AmBO3", "space_group": "Pnma", "property": "altermagnetism and spin splitting", "method": {"name": "r²SCAN", "program": "dft", "known_error": "Its classing of a given order agreed with a second analysis for all 137 antiferromagnets in our tests, so it is as sure as the calculated order and structure."}, "notes": ["The values leave out spin–orbit coupling.", "The remaining notes are on the crystal's structure and ground state.", "Nearly all the compounds of Am from which the hull is built are copies of like elements' compounds, so a missing competing phase is likelier than usual.", "A partly filled 5f shell has several states in r²SCAN, and a calculation can end in one that is up to 0.1 eV per atom above the lowest, with another gap and another ranking of the magnetic orders. In our tests against measurement, r²SCAN bound trivalent americium too weakly, by about 0.8 eV for each Am atom, and tetravalent by 0.4. So it can make americium divalent where it really isn't.", "The moments on americium are the spins alone, without the orbital moment. In trivalent americium, the usual kind, the orbital moment cancels the spin, so americium may really have no moment.", "r²SCAN puts the filled 5f levels of americium too high and the empty ones too low, so the real gap may be much wider than r²SCAN's, as it was by 1.5 to 2 eV in our tests of three dioxides.", "The ground state's two gaps alone don't show whether spin–orbit coupling has inverted the bands.", "With spin–orbit coupling a gap in r²SCAN is usually too narrow, unless the bands are inverted, so it needn't be nearer the real one than the gap without.", "r²SCAN can choose the wrong magnetic order, or give one to a crystal that really has none."], "values": {"is_altermagnet": false, "largest_spin_moment_within_a_sphere_μB": 5.52, "best_other_order_less_best_altermagnet_meV_per_magnetic_atom": -11}, "structure": {"cell": {"a": 5.759, "b": 5.053, "c": 7.987}, "sites": [["Am", "4c", 0.2408, 0.25, 0.0861], ["B", "4c", 0.087, 0.25, 0.7369], ["O", "4c", 0.0997, 0.25, 0.5674], ["O", "8d", 0.0935, 0.0164, 0.825]], "relaxed_in": "r²SCAN", "starting_structure": "a guess, made by putting other elements into another crystal's structure, with its cell estimated from like compounds, by learned potentials and a fit to DFT's volumes"}, "ground_state": {"method": "r²SCAN", "program": "dft", "energy_above_hull_meV_per_atom": 22, "magnetic_order": "antiferromagnetic"}, "notes_on_the_results": {"notes": ["In the calculated order, spins are opposed in all of the Am–Am pairs at 3.89 Å and in all at 4.00 Å. The real crystal's pattern can be another.", "It isn't an altermagnet, since an inversion takes one spin's atoms to the other's, which makes the two spins' bands the same at every k-point. Of the orders that were searched, the best altermagnet lies 11 meV per Am higher. That compares the best order of each sort on the structure and k-points of the search's rougher runs, and so leaves out what each gains by relaxing.", "The remaining notes are on the crystal's structure and ground state.", "The crystal lies 22 meV per atom above another structure of this formula, one built by analogy with a form of YBO₃, in space group Cmcm."]}}